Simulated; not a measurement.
{"material": "amorphous SiO₂/largely crystalline HfO₂ with an oxide layer of 75% Li and 25% Sc", "family": "dipole layers between amorphous silica and largely crystalline hafnia", "design": {"dopant": "Li", "codopant": "Sc", "share": 25}, "added_cations_1e14_per_cm2": {"Li": 5.44, "Sc": 1.81}, "method": "Learned potentials made this structure. NEP89 quenched the two films, and PET-MAD relaxed them, and then, with every mass set to 25 u, melted the middle of the stack at 5000 K, held it at 3200 K for 4.5 ps, cooled it to 1400 K in 9 ps and then to 100 K, and relaxed it. r²SCAN at 500 eV (PAW, Γ point, dipole correction) then relaxed it for up to 12 steps, towards 0.12 eV/Å. Atoms tagged 0 stayed where the potentials put them, and those tagged 2 moved as one body. The undoped stacks' and crystalline oxides' values were calculated beforehand in the DFT code, with the same PAW files. A threshold shift is the vacuum step of a blank, which is the same stack with a layer of HfO₂, less this stack's.", "check_against_measurements": "This method missed its check: for six elements, differences between mean shifts were 0.32 V off, where 0.25 was allowed and predicting no change gives 0.44. That supports a large change's direction, and not its size. The other quantities are unchecked. No measured shift was compared for Li. Measured with Sc alone, in other stacks: −0.05 V for a whole film of its oxide, with fixed charge taken out (Adachi et al., ECS Transactions 11(4), 157, 2007).", "limits": "There is no silicon channel, gate metal or fixed charge, and the layer was put at the interface by hand. The potentials have no explicit long-range electrostatics. PET-MAD's energies favour large dipoles more than r²SCAN's do, so it probably exaggerates differences between layers. The slab's free faces can set its gap. The melt's height is fixed by an assumed volume for each oxide, which the added thickness mostly repeats.", "note": "This is one small glass. Its step scatters from glass to glass by 0.6 to 1.2 V, depending on the layer, so only the mean of many is a prediction. A state's shares are as the DFT code divides it among the atoms, and another division would give other shares.", "zero_of_the_shifts": "The blank only adds HfO₂ to HfO₂, which should shift nothing, yet its vacuum step lies 0.26 ± 0.05 V from that of the stack with no layer, for an unknown cause. So the zero of these shifts is unsure by about that much, and those from the blank were mostly more negative than the measured ones.", "threshold_shift_of_all_cells_V": {"mean": -0.676, "standard_error": 0.066, "cells": 127, "mean_from_the_stack_with_no_layer": -0.414}, "r2SCAN": {"vacuum_step_hafnia_less_silica_eV": -0.086, "slab_gap_eV": 4.31, "highest_filled_state_shares": {"O": 0.95, "Si": 0.0, "Hf": 0.04, "Sc": 0.0, "Li": 0.0}, "lowest_empty_state_shares": {"O": 0.63, "Si": 0.23, "Hf": 0.04, "Sc": 0.05, "Li": 0.07}, "threshold_shift_V": -0.648, "largest_force_left_eV_per_angstrom": 0.079, "dopants": {"Li": {"effective_coordination_number": 2.47, "oxygen_bond_angstrom": 1.885, "share_of_its_oxygens_on_Si": 0.85, "share_of_its_oxygens_on_Hf": 0.31}, "Sc": {"effective_coordination_number": 4.78, "oxygen_bond_angstrom": 2.061, "share_of_its_oxygens_on_Si": 0.22, "share_of_its_oxygens_on_Hf": 0.78}}, "Si_O_Si_bridges": 44, "oxygens_on_one_Si": 9, "O_O_bonds": 0}, "structure_from_the_learned_potentials": {"cell_angstrom": [10.5, 10.5, 28.0], "elements": "O O Si O O O O O O O Si O O O Si Si O O Si Si O O Si Si O O Si O Si Si O Si Si Si Si Si O Si Si O Si O Si O O O O O Si O O O O O O Si O O O O O O O Si O O Si O O O O O O Hf Hf Hf O O O Hf O O O O O Hf O O O Hf Hf Hf O O O Hf O O O O O Hf O O O O O O O Hf O O O O Hf O Hf O O Hf Hf O O O Hf O O O O O Hf O Hf Hf Hf Hf O Hf O O O Hf O Hf O Sc O Li O Li O Sc O Li Li Li O Li", "tags": "10100010110100101111011010000011100011111111101011110000100000100001011122112221211122111112122221211212212122121111121221112222222111121112222111111111111111", "positions_angstrom": [[8.453, 8.892, 10.108], [10.096, 2.97, 6.179], [1.183, 9.637, 11.22], [10.276, 7.886, 8.302], [8.275, 9.634, 7.659], [0.673, 5.413, 7.421], [5.348, 3.869, 10.668], [6.567, 9.819, 5.514], [1.123, 6.276, 9.861], [1.115, 0.62, 11.874], [7.968, 6.648, 6.528], [6.537, 6.2, 10.767], [10.433, 0.871, 7.724], [6.603, 4.826, 8.52], [6.431, 7.048, 12.143], [10.237, 1.318, 6.169], [6.008, 6.157, 13.396], [8.543, 3.672, 15.278], [8.03, 2.139, 15.182], [2.332, 5.612, 10.712], [8.426, 7.992, 5.672], [3.178, 2.423, 11.272], [6.889, 0.486, 12.988], [3.906, 7.888, 8.078], [3.553, 6.6, 10.97], [9.047, 0.356, 5.545], [1.273, 0.52, 8.555], [5.052, 3.951, 6.699], [8.095, 9.594, 6.046], [8.754, 8.41, 8.611], [5.928, 0.815, 11.768], [3.917, 8.167, 11.038], [3.97, 3.249, 10.095], [2.573, 0.771, 6.015], [4.541, 2.48, 7.149], [5.128, 10.182, 6.179], [2.631, 8.984, 11.638], [1.444, 2.159, 11.378], [8.78, 8.94, 11.712], [7.91, 7.734, 12.362], [6.662, 4.724, 10.146], [5.297, 8.237, 11.874], [1.763, 4.259, 13.539], [2.859, 4.408, 9.711], [1.885, 5.061, 12.112], [2.347, 10.496, 7.45], [7.15, 1.881, 13.841], [4.578, 6.407, 7.929], [9.176, 2.984, 10.063], [0.14, 3.122, 10.896], [8.066, 4.075, 10.623], [8.618, 1.544, 9.987], [7.896, 7.128, 8.097], [5.435, 1.147, 6.861], [3.135, 2.264, 6.353], [9.962, 4.317, 7.141], [8.294, 10.32, 12.4], [4.354, 2.448, 8.756], [2.32, 7.533, 7.839], [6.473, 6.124, 6.171], [8.878, 5.3, 6.418], [1.109, 0.936, 5.334], [4.134, 8.62, 9.501], [0.96, 6.769, 8.315], [9.624, 3.639, 8.588], [4.681, 8.892, 7.064], [5.628, 5.337, 7.322], [1.635, 1.779, 9.509], [3.78, 10.468, 5.255], [10.412, 8.809, 11.83], [1.444, 2.7, 13.038], [1.082, 9.781, 9.613], [5.813, 5.702, 20.734], [7.068, 2.2, 22.316], [8.757, 4.042, 17.375], [8.814, 0.412, 17.329], [8.536, 5.705, 20.921], [5.814, 2.201, 20.733], [5.776, 0.452, 22.69], [8.629, 7.456, 17.258], [5.774, 7.457, 22.69], [7.26, 0.502, 18.813], [4.663, 2.15, 17.135], [2.195, 2.164, 17.031], [0.521, 3.953, 22.682], [9.653, 7.453, 21.209], [4.885, 9.431, 17.02], [9.935, 7.43, 19.053], [7.213, 3.804, 18.737], [6.184, 8.609, 15.439], [3.399, 3.872, 17.429], [7.07, 9.199, 22.316], [9.874, 2.249, 17.321], [3.289, 2.204, 20.93], [5.817, 9.198, 20.732], [9.651, 3.953, 21.208], [0.522, 0.452, 22.683], [9.96, 0.399, 19.059], [8.538, 9.202, 20.922], [4.651, 3.962, 19.074], [10.071, 5.761, 17.017], [4.4, 7.456, 21.22], [4.505, 7.422, 15.444], [8.218, 7.451, 22.739], [2.963, 3.953, 22.742], [2.38, 5.7, 17.037], [5.775, 3.955, 22.691], [1.968, 0.467, 18.941], [8.216, 3.953, 22.734], [1.813, 9.202, 22.315], [9.95, 4.071, 19.076], [0.521, 7.453, 22.683], [7.56, 5.663, 17.194], [0.536, 4.866, 14.324], [6.063, 5.647, 18.551], [7.405, 9.347, 16.978], [0.834, 2.219, 18.654], [0.564, 5.697, 20.726], [4.704, 7.375, 18.9], [1.814, 5.701, 22.314], [7.07, 5.703, 22.315], [1.959, 3.958, 18.865], [4.676, 0.433, 19.107], [7.344, 1.975, 16.701], [9.652, 0.454, 21.21], [3.286, 9.205, 20.93], [2.962, 0.454, 22.745], [3.287, 5.704, 20.928], [0.561, 2.201, 20.728], [8.218, 0.452, 22.737], [4.402, 0.454, 21.221], [1.96, 7.492, 18.817], [0.835, 9.176, 18.598], [3.375, 0.486, 17.509], [6.112, 9.26, 18.653], [4.403, 3.955, 21.218], [4.996, 5.106, 16.815], [6.076, 2.15, 18.565], [7.782, 7.481, 15.392], [0.563, 9.198, 20.728], [8.534, 2.202, 20.921], [1.815, 2.202, 22.314], [2.961, 7.453, 22.743], [0.883, 5.774, 18.638], [9.951, 9.168, 17.092], [3.404, 7.598, 17.313], [3.183, 4.419, 14.361], [7.083, 0.716, 10.273], [9.138, 0.943, 15.233], [1.12, 3.574, 9.121], [6.228, 9.958, 14.062], [4.763, 5.577, 14.832], [2.286, 9.309, 17.032], [9.232, 5.102, 14.328], [0.16, 1.404, 14.054], [0.999, 5.722, 15.777], [7.192, 7.514, 18.733], [4.383, 1.485, 12.356]]}, "structure_after_r2SCAN": {"cell_angstrom": [10.5, 10.5, 28.0], "elements": "O O Si O O O O O O O Si O O O Si Si O O Si Si O O Si Si O O Si O Si Si O Si Si Si Si Si O Si Si O Si O Si O O O O O Si O O O O O O Si O O O O O O O Si O O Si O O O O O O Hf Hf Hf O O O Hf O O O O O Hf O O O Hf Hf Hf O O O Hf O O O O O Hf O O O O O O O Hf O O O O Hf O Hf O O Hf Hf O O O Hf O O O O O Hf O Hf Hf Hf Hf O Hf O O O Hf O Hf O Sc O Li O Li O Sc O Li Li Li O Li", "tags": "10100010110100101111011010000011100011111111101011110000100000100001011122112221211122111112122221211212212122121111121221112222222111121112222111111111111111", "positions_angstrom": [[8.451, 8.892, 10.101], [10.096, 2.97, 6.179], [1.189, 9.626, 11.213], [10.276, 7.886, 8.302], [8.275, 9.634, 7.659], [0.673, 5.413, 7.421], [5.355, 3.88, 10.667], [6.567, 9.819, 5.514], [1.122, 6.27, 9.857], [1.142, 0.61, 11.858], [7.968, 6.648, 6.528], [6.553, 6.223, 10.719], [10.433, 0.871, 7.724], [6.603, 4.826, 8.52], [6.45, 7.034, 12.117], [10.237, 1.318, 6.169], [6.052, 6.088, 13.331], [8.583, 3.638, 15.236], [8.072, 2.107, 15.14], [2.341, 5.605, 10.691], [8.426, 7.992, 5.672], [3.186, 2.426, 11.253], [6.886, 0.482, 12.956], [3.906, 7.888, 8.078], [3.563, 6.591, 10.936], [9.047, 0.356, 5.545], [1.273, 0.52, 8.555], [5.052, 3.951, 6.699], [8.095, 9.594, 6.046], [8.754, 8.41, 8.611], [5.92, 0.821, 11.741], [3.926, 8.156, 11.033], [3.98, 3.257, 10.09], [2.573, 0.771, 6.015], [4.541, 2.48, 7.149], [5.128, 10.182, 6.179], [2.63, 8.957, 11.627], [1.456, 2.149, 11.362], [8.784, 8.935, 11.702], [7.923, 7.725, 12.344], [6.671, 4.731, 10.144], [5.301, 8.214, 11.875], [1.797, 4.24, 13.512], [2.87, 4.409, 9.683], [1.901, 5.03, 12.077], [2.347, 10.496, 7.45], [7.171, 1.866, 13.806], [4.578, 6.407, 7.929], [9.176, 2.984, 10.065], [0.142, 3.108, 10.885], [8.076, 4.088, 10.618], [8.606, 1.552, 9.973], [7.896, 7.128, 8.097], [5.435, 1.147, 6.861], [3.135, 2.264, 6.353], [9.962, 4.317, 7.141], [8.286, 10.318, 12.362], [4.354, 2.448, 8.756], [2.32, 7.533, 7.839], [6.473, 6.124, 6.171], [8.878, 5.3, 6.418], [1.109, 0.936, 5.334], [4.148, 8.62, 9.498], [0.96, 6.769, 8.315], [9.624, 3.639, 8.588], [4.681, 8.892, 7.064], [5.628, 5.337, 7.322], [1.637, 1.78, 9.501], [3.78, 10.468, 5.255], [10.415, 8.802, 11.814], [1.465, 2.686, 13.016], [1.089, 9.777, 9.604], [5.939, 5.673, 20.673], [7.194, 2.171, 22.254], [8.859, 4.035, 17.322], [8.895, 0.38, 17.27], [8.662, 5.675, 20.859], [5.94, 2.172, 20.672], [5.902, 0.422, 22.629], [8.709, 7.438, 17.196], [5.9, 7.428, 22.628], [7.369, 0.475, 18.767], [4.739, 2.123, 17.081], [2.266, 2.137, 16.971], [0.647, 3.924, 22.62], [9.778, 7.424, 21.147], [4.962, 9.386, 16.973], [10.042, 7.403, 18.982], [7.32, 3.761, 18.661], [6.24, 8.593, 15.401], [3.488, 3.838, 17.389], [7.196, 9.17, 22.254], [9.94, 2.224, 17.262], [3.414, 2.174, 20.868], [5.943, 9.168, 20.671], [9.777, 3.923, 21.146], [0.648, 0.423, 22.621], [10.068, 0.374, 18.985], [8.664, 9.172, 20.86], [4.765, 3.934, 19.014], [10.162, 5.739, 16.949], [4.526, 7.426, 21.158], [4.577, 7.39, 15.382], [8.344, 7.422, 22.677], [3.089, 3.924, 22.68], [2.469, 5.675, 16.975], [5.901, 3.926, 22.629], [2.072, 0.446, 18.896], [8.342, 3.924, 22.673], [1.939, 9.172, 22.254], [10.065, 4.047, 19.007], [0.647, 7.423, 22.621], [7.651, 5.644, 17.15], [0.574, 4.858, 14.291], [6.161, 5.613, 18.494], [7.487, 9.322, 16.918], [0.918, 2.193, 18.587], [0.69, 5.668, 20.664], [4.811, 7.34, 18.835], [1.94, 5.671, 22.253], [7.196, 5.674, 22.254], [2.065, 3.93, 18.817], [4.784, 0.403, 19.043], [7.384, 1.899, 16.636], [9.777, 0.424, 21.148], [3.412, 9.176, 20.868], [3.088, 0.424, 22.683], [3.413, 5.675, 20.867], [0.687, 2.171, 20.666], [8.343, 0.422, 22.676], [4.528, 0.424, 21.16], [2.063, 7.472, 18.762], [0.926, 9.152, 18.532], [3.458, 0.458, 17.465], [6.212, 9.238, 18.599], [4.529, 3.926, 21.157], [5.081, 5.075, 16.759], [6.174, 2.116, 18.504], [7.817, 7.448, 15.337], [0.689, 9.169, 20.666], [8.66, 2.173, 20.86], [1.941, 2.173, 22.252], [3.086, 7.424, 22.682], [0.987, 5.752, 18.573], [10.035, 9.144, 17.025], [3.493, 7.579, 17.265], [3.23, 4.385, 14.299], [7.087, 0.707, 10.27], [9.193, 0.922, 15.164], [1.119, 3.575, 9.131], [6.228, 9.947, 14.02], [4.816, 5.548, 14.792], [2.363, 9.29, 16.972], [9.264, 5.088, 14.308], [0.214, 1.424, 14.056], [1.085, 5.744, 15.721], [7.296, 7.5, 18.676], [4.396, 1.52, 12.364]]}, "run_times": ["melt and quench of 2 cells with the learned potential PET-MAD, 64 runs (158 atoms): 2,094 to 6,253 s each on 4 vCPUs (AMD EPYC, Intel Xeon).", "r²SCAN relaxation, 127 runs (158 atoms): 86 to 1,004 s each on 16 vCPUs (AMD EPYC, Intel Xeon).", "HSE06 single point, 4 runs (158 atoms): 359 to 595 s each on 16 vCPUs (AMD EPYC, Intel Xeon)."]}